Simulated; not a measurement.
{"formula": "Mg(OH)2", "space_group": "P-3m1", "property": "the optical frequencies, with the atoms that move in each", "method": {"name": "lattice dynamics at Γ, starting from the crystal as relaxed in r²SCAN", "program": "our DFT code", "run_in": "r²SCAN", "as_run": ["Our DFT code calculated the vibrations at Γ by perturbation theory in r²SCAN, for the relaxed crystal."], "in_general": "The harmonic frequencies at the zone centre of the primitive cell are calculated in the ground state's own method and magnetic order, for a metal or an insulator. They leave out the longitudinal shift, anharmonicity and the rest of the zone, so they can't show that a crystal is stable. Against 15 or more crystals' measurements, r²SCAN's and HSE06's highest frequency was typically 2 or 3% off, more if soft. Our DFT code gives the force constants, or VASP the forces on displaced atoms, from which our own scripts take them. The scripts impose the crystal's symmetry and the acoustic sum rule, and find the modes."}, "notes": ["Our DFT code calculated the vibrations at Γ by perturbation theory in r²SCAN, for the relaxed crystal."], "structure": {"cell": {"a": 3.144, "c": 4.676}, "sites": [["Mg", "1a", 0, 0, 0], ["O", "2d", "1/3", "2/3", 0.2217], ["H", "2d", "1/3", "2/3", 0.427]], "relaxed_in": "r²SCAN", "starting_structure": "a measured one from the Crystallography Open Database"}, "values": {"lowest_optical_vibration_at_Γ_in_cm⁻¹": 286, "highest_vibration_at_Γ_without_the_longitudinal_shift_in_cm⁻¹": 3839}, "notes_on_the_results": {"notes": ["Optical vibrations at Γ in cm⁻¹, each with the element that has the largest share of its kinetic energy: 286 (×2, 99% O), 374 (×2, 58% Mg), 418 (×2, 92% H), 460 (94% O), 489 (58% Mg), 836 (×2, 99% H), 3798 (94% H), 3839 (94% H). In a polar crystal these are the transverse frequencies.", "Each element's frequency in cm⁻¹, if one of its atoms moved in every primitive cell, all in step, with the other atoms held, as a root mean square over sites and directions: Mg 318, O 617 and H 2207. That leaves out the forces between an atom and its own copies, the nearest 3.1 Å away, so an atom that moved alone could be far faster. The root mean square of all the frequencies at Γ, with the three acoustic ones as zero, is 1456 cm⁻¹."]}, "run_times": {"this_calculation": ["Our DFT code, r²SCAN DFPT Γ-point phonons with their ground state (5 atoms, 245 k-points): 16 s on 4 vCPUs (Intel Xeon)."]}}